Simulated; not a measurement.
{"formula": "La6RuIr2Cl3", "space_group": "C2/m", "property": "relaxed structure and formation energy", "method": {"name": "r²SCAN+rVV10", "program": "our DFT code"}, "notes": ["A learned potential took the relaxation's first steps, and DFT finished it. No distortion of lower symmetry was looked for, except any that an order of spins or orbitals brings, so the crystal may be unstable against one.", "The values with spin–orbit coupling rest on a further run, with no atom moved. All the others leave it out. In our tests on six compounds, our DFT code and VASP differed by 0.01 eV per atom on average in the coupling's effect on the formation energy.", "The hull is built from a list of measured and predicted phases of these elements, in the same method. Most of those were relaxed by a learned potential and then loosely by DFT, which in a few left the potential's cell as it was.", "In our tests the cohesive energies of 22 transition metals missed by 0.4 eV per atom on average, and a compound carries its elements' errors in proportion.", "The states at the Fermi level are averaged over about 0.1 eV.", "A label such as La1 counts that element's sites, in the structure's order.", "The formation energy is relative to double hcp La, hcp Ru, fcc Ir and Cl₂ molecules.", "Our list of phases has no other structure of this formula, so none was compared."], "structure": {"cell": {"a": 19.208, "b": 4.124, "c": 8.9, "beta": 109.39}, "sites": [["La", "4i", 0.1548, 0, 0.1034], ["La", "4i", 0.1757, 0, 0.5586], ["La", "4i", 0.4921, 0, 0.777], ["Ru", "2a", 0, 0, 0], ["Ir", "4i", 0.3332, 0, 0.6664], ["Cl", "2c", 0, 0, 0.5], ["Cl", "4i", 0.3344, 0, 0.1675]], "relaxed_in": "r²SCAN+rVV10", "before_relaxation": {"source": "a calculated one from the Alexandria database", "space_group": "C2/m", "cell": {"a": 19.47, "b": 4.161, "c": 9.039, "beta": 109.75}, "sites": [["La", "4i", 0.1539, 0, 0.1045], ["La", "4i", 0.1766, 0, 0.5575], ["La", "4i", 0.4912, 0, 0.7777], ["Ru", "2a", 0, 0, 0], ["Ir", "4i", 0.333, 0, 0.6664], ["Cl", "2c", 0, 0, 0.5], ["Cl", "4i", 0.3352, 0, 0.1678]]}}, "values": {"formation_energy_eV_per_atom": -1.409, "energy_above_hull_meV_per_atom": 0, "cohesive_energy_eV_per_atom": 5.68, "band_gap_eV": 0.0, "states_at_fermi_level_per_eV_per_atom": 0.36, "unenhanced_sommerfeld_coefficient_mJ_per_K2_per_mol_of_atoms": 0.85, "density_g_per_cm3": 7.12, "volume_Å3_per_atom": 27.71, "magnetic_order": "none", "formation_energy_with_spin_orbit_eV_per_atom": -1.394, "band_gap_with_spin_orbit_eV": 0.0, "states_at_fermi_level_with_spin_orbit_per_eV_per_atom": 0.35, "dimensions_of_bonding": 3, "is_polar": false, "nearest_neighbours_Å": {"La–Ru": 2.8, "La–Ir": 2.84, "La–Cl": 3.2}, "neighbours": {"La1": "1 Ru at 2.80 Å, 2 Ir at 2.86 Å and 3 Cl (2 at 3.23 and 1 at 3.31 Å)", "La2": "3 Ir (2 at 2.84 and 1 at 2.85 Å) and 3 Cl (1 at 3.24 and 2 at 3.25 Å)", "La3": "2 Ru at 2.83 Å, 1 Ir at 2.88 Å and 3 Cl (1 at 3.20 and 2 at 3.26 Å)", "Ru": "6 La (2 at 2.80 and 4 at 2.83 Å) [octahedron, angles 86 to 94°]", "Ir": "6 La at 2.84 to 2.88 Å [octahedron, angles 86 to 94°]", "Cl1 and Cl2": "6 La at 3.20 to 3.31 Å [ClLa₆ octahedron, angles 78 to 102°]"}, "shortest_distances_of_other_pairs_Å": {"La–La": 3.88}, "lowest_mixture_of_other_formulas": [{"formula": "La4RuIrCl2", "space_group": "P2/m", "share_of_atoms": 0.667, "formation_energy_eV_per_atom": -1.35, "structure_is_from": "Alexandria"}, {"formula": "La2IrCl", "space_group": "R-3m", "share_of_atoms": 0.333, "formation_energy_eV_per_atom": -1.517, "structure_is_from": "Alexandria"}], "energy_above_that_mixture_meV_per_atom": -3}, "notes_on_the_results": {"notes": ["Through its 3 Cl, each La shares edges with 3 La, and corners with 9 La (La–Cl–La 78 to 180°). That count leaves out Ru and Ir.", "The relaxed crystal is itself among the listed phases, one from Alexandria.", "No lower state came from starting with parallel spins."], "on_the_method": {"known_error": "On compounds with a large volume per atom in our tests, it missed measured formation enthalpies by 0.06 eV per atom and volumes by 1.7% on average. Its competing phases and elements may have used any of our builds. Put on one zero, their energies agreed within 0.13 meV per atom in nine of ten, but about one magnetic run in fifty ended in another state."}}, "run_times": {"relaxation_and_ground_state": ["The learned potential PET-MAD, first guess at the structure, which DFT may not use (12 atoms): 18 s on 4 vCPUs (AMD EPYC).", "Our DFT code, r²SCAN+rVV10 single point (12 atoms, 36 k-points, spin-polarised): 50 s on 4 vCPUs (Intel Xeon).", "Our DFT code, r²SCAN+rVV10 single point, 4 runs (12 atoms): from 10 s (96 k-points, spin-polarised, light settings) to 30 s (288 k-points) on 16 vCPUs (Intel Xeon), summing to 66 s.", "Our DFT code, r²SCAN+rVV10 relaxation (12 atoms, 135 k-points, 5 steps): 44 s on 16 vCPUs (Intel Xeon).", "Our DFT code, r²SCAN+rVV10 single point with band energies (12 atoms, 160 k-points, bands at 204 k-points): 27 s on 16 vCPUs (Intel Xeon).", "Our DFT code, r²SCAN+rVV10 single point with density of states (12 atoms, 80 k-points, 640-point k-mesh for the density of states): 37 s on 16 vCPUs (Intel Xeon).", "Our DFT code, r²SCAN+rVV10+SOC single point with density of states (12 atoms, 80 k-points, 640-point k-mesh for the density of states): 1.7 min on 16 vCPUs (Intel Xeon).", "Together these used 78 vCPU-minutes."]}}